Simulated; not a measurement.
{"formula": "GaTe", "space_group": "P6_3/mmc", "property": "dielectric response", "method": {"name": "r²SCAN perturbation theory for the field, and r²SCAN+rVV10 finite displacements for the vibrations, at 0 K", "program": "dft", "known_error": "In our tests against measurements, in r²SCAN, electronic permittivities of main-group and closed-shell compounds were typically 4% too high (65 crystals), and static ones under 20 were 4% off (85, mostly measured at room temperature)."}, "notes": ["In our tests on crystals that have gaps under 1.5 eV and no Pb or Bi, the electronic permittivity was up to 40% off.", "The indices and the reflectance, at normal incidence, hold well below the gap and above the vibrations, and the polarisability is by Clausius and Mossotti's relation. A single permittivity is a mean over directions, and the single index and the reflectance follow from the mean electronic permittivity. The principal indices are listed lowest first, and the birefringence is their spread.", "Tensors have x along a and y in the plane of a and b, and a Born tensor is that of the atom at its site's listed position, with a row for each direction of the field.", "The listed frequencies are harmonic, at Γ and transverse, with each degenerate set given once. Stability away from Γ wasn't calculated.", "The values leave out spin–orbit coupling.", "The remaining notes are on the crystal's structure and ground state.", "Without spin–orbit coupling, a narrow gap in r²SCAN+rVV10 of a compound of Sb, Te, Hg or Tl can be too wide as well as too narrow."], "caution": "Some of these results are doubtful; see the notes after them.", "structure": {"cell": {"a": 4.068, "c": 16.987}, "sites": [["Ga", "4f", "1/3", "2/3", 0.1786], ["Te", "4f", "1/3", "2/3", 0.6044]], "relaxed_in": "r²SCAN+rVV10", "starting_structure": "a calculated one from the Materials Project"}, "values": {"static_permittivity": 10.1, "electronic_permittivity": 8.43, "ionic_permittivity": 1.64, "refractive_index": 2.9, "principal_refractive_indices": [2.62, 3.034, 3.034], "birefringence": 0.414, "reflectance_below_the_gap": 0.238, "electronic_polarisability_Å3_per_formula_unit": 10.3, "static_permittivity_tensor": [[11.5, 0, 0], [0, 11.5, 0], [0, 0, 7.14]], "electronic_permittivity_tensor": [[9.21, 0, 0], [0, 9.21, 0], [0, 0, 6.87]], "born_charges_e": [{"site": "Ga", "mean": 1.63, "tensor": [[2.07, 0, 0], [0, 2.07, 0], [0, 0, 0.77]]}, {"site": "Te", "mean": -1.63, "tensor": [[-2.07, 0, 0], [0, -2.07, 0], [0, 0, -0.77]]}], "infrared_active_frequencies_cm-1": [181, 197], "permittivity_that_each_adds": [1.55, 0.09], "other_optical_frequencies_cm-1": [17, 31, 45, 48, 98, 103, 175, 175, 181, 201, 287, 288], "highest_polar_longitudinal_frequency_cm-1": 203}, "measured": ["Measured on GaTe (C2/m): electronic permittivity 6.2.", "Measured on GaTe (P63/mmc): highest zone-centre phonon 287.3 cm⁻¹ (film, 9 nm, Raman).", "Measured on GaTe (monoclinic, C2/m): static permittivity 9.66 (in the basal plane).", "Measured on GaTe (C2/m): static permittivity 10.6 (in the basal plane)."], "ground_state": {"method": "r²SCAN+rVV10", "program": "dft", "energy_above_hull_meV_per_atom": 0, "magnetic_order": "none"}, "notes_on_the_results": {"notes": ["Of the 1.64 that the ions add to the mean permittivity, 1.55 comes from the vibration at 181 cm⁻¹ (kinetic energy 65% Ga and 35% Te). The polar vibrations' mean frequency, weighted by what each adds and taken over inverse squares, is 182 cm⁻¹.", "The lowest optical vibration's kinetic energy is 64% Te and 36% Ga, and the highest one's 93% Ga.", "The lowest frequency is too near zero to tell whether the crystal would distort, since for such a vibration a real one under 20 cm⁻¹ can't be told from an imaginary one.", "The structure's symmetry forbids piezoelectricity."]}, "run_times": {"this_property": ["r²SCAN+rVV10 finite-difference Γ-point phonons with their ground state (8 atoms, 128 k-points): 84 s on 16 vCPUs (AMD EPYC).", "r²SCAN DFPT permittivity and Born charges with their ground state (8 atoms, 128 k-points, 576-point k-mesh for the field's response in a reduced basis): 3.4 min on 16 vCPUs (Intel Xeon).", "Together these used 77 vCPU-minutes."]}}